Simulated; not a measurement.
{"formula": "Pd6GaSn2", "space_group": "P-62m", "property": "Mössbauer parameters", "of": {"nucleus": "119Sn"}, "method": {"name": "r²SCAN", "program": "dft", "known_error": "In our tests its isomer shifts missed 27 measured ones by 0.12 mm/s on average, and its splittings were typically a quarter off, and too large for tin(II)."}, "notes": ["The parameters are for atoms at rest. Velocities are for the γ ray of 23.87 keV. The splitting has the sign of eQVzz, for the excited level's tabulated quadrupole moment Q of −132 mb (Stone, IAEA, INDC(NDS)-0833, 2021).", "The isomer shift is against CaSnO₃ or SnO₂, from the density at the nucleus by a straight line that is fitted to the measured shifts of 27 sites. How well it ranks similar crystals hasn't been tested.", "Spin–orbit coupling is left out, which can move the gradients at and beside Sn. In our tests it moved some heavy elements' by next to nothing, and Bi's in Bi₂Se₃ by over half."], "values": {"sites": {"Sn": {"isomer_shift_mm_per_s": 1.62, "quadrupole_splitting_mm_per_s": -1.1, "Vzz_1e21_V_per_m2": 13.3, "asymmetry": 0, "Vzz_axis": "along c"}}}, "structure": {"cell": {"a": 7.086, "c": 3.378}, "sites": [["Pd", "3f", 0.3823, 0, 0], ["Pd", "3g", 0.7394, 0, 0.5], ["Ga", "1a", 0, 0, 0], ["Sn", "2d", "1/3", "2/3", 0.5]], "relaxed_in": "r²SCAN", "starting_structure": "a calculated one from the Alexandria database"}, "ground_state": {"method": "r²SCAN", "program": "dft", "energy_above_hull_meV_per_atom": 1, "magnetic_order": "none"}, "notes_on_the_results": {"notes": ["By Löwdin's projections, Sn's valence shell holds 1.36 s and 2.66 p electrons, of which the p orbital along the axis of Vzz holds 0.80 electrons, and the two across it 0.93 each on average. These counts move charge from anions to cations, so they compare only between sites with like neighbours, and to about 0.03 electron. In our tests an imbalance of under 0.2 electron followed the gradient poorly. In a few test crystals an s electron was worth about +3.6 mm/s of shift, and a p electron −0.4."]}, "run_times": {"this_property": ["r²SCAN single point with electric field gradients (9 atoms, 3,456 k-points): 23 s on 16 vCPUs (AMD EPYC).", "r²SCAN single point with electric field gradients (9 atoms, 1,539 k-points): 53 s on 4 vCPUs (AMD EPYC).", "r²SCAN single point (9 atoms, 735 k-points): 37 s on 4 vCPUs (AMD EPYC).", "Together these used 12 vCPU-minutes."]}}